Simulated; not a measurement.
{"formula": "(H3O)2C2O2N8", "space_group": "C2/m", "property": "relaxed structure and formation energy", "method": {"name": "r²SCAN+rVV10", "program": "dft", "known_error": "On molecular and organic crystals with hydrogen in our tests, none with a Hubbard U, it put 14 formation energies 0.1 eV per atom below their measured enthalpies, and made volumes 5% too small, on average. Its competing phases and elements may have used any of our builds. Put on one zero, their energies agreed within 0.13 meV per atom in nine of ten, but about one magnetic run in fifty ended in another state."}, "notes": ["The hull is built from a list of measured and predicted phases of these elements, in the same method. Most of those were relaxed by a learned potential and then loosely by DFT, which in a few left the potential's cell as it was.", "The formation energy leaves out zero-point energy, which matters with so much hydrogen.", "The cohesive energy is relative to free atoms, and not to free molecules.", "An organic compound can lie far above the hull and still keep, since its bonds change only over high barriers.", "A label such as H1 counts that element's sites, in the structure's order.", "The formation energy is relative to graphite, H₂ molecules, O₂ molecules and N₂ molecules.", "In a crystal of molecules, the gap in r²SCAN+rVV10 was typically 35 to 45% narrower than by G₀W₀ in our tests."], "caution": "Some of these results are doubtful; see the notes after them.", "structure": {"cell": {"a": 7.568, "b": 5.935, "c": 8.542, "beta": 116.79}, "sites": [["C", "4i", 0.0233, 0, 0.0906], ["H", "4i", 0.3785, 0, 0.8088], ["H", "4i", 0.3305, 0, 0.5841], ["H", "4i", 0.4236, 0, 0.2555], ["O", "4i", 0.3036, 0, 0.9349], ["O", "4i", 0.4288, 0, 0.712], ["N", "4i", 0.0197, 0, 0.6731], ["N", "4i", 0.1125, 0, 0.8477], ["N", "4i", 0.1689, 0, 0.3706], ["N", "4i", 0.2014, 0, 0.2299]], "relaxed_in": "r²SCAN+rVV10", "before_relaxation": {"source": "a measured one from the Crystallography Open Database", "space_group": "C2/m", "cell": {"a": 7.752, "b": 6.391, "c": 8.702, "beta": 116.05}, "sites": [["C", "4i", 0.0206, 0, 0.0897], ["H", "4i", 0.295, 0, 0.833], ["H", "4i", 0.356, 0, 0.61], ["H", "4i", 0.468, 0, 0.27], ["O", "4i", 0.2951, 0, 0.9303], ["O", "4i", 0.418, 0, 0.7177], ["N", "4i", 0.013, 0, 0.6753], ["N", "4i", 0.1038, 0, 0.8467], ["N", "4i", 0.1667, 0, 0.362], ["N", "4i", 0.1979, 0, 0.2191]]}}, "values": {"formation_energy_eV_per_atom": -0.199, "energy_above_hull_meV_per_atom": 440, "cohesive_energy_eV_per_atom": 4.16, "band_gap_eV": 3.3, "gap_is_direct": true, "least_direct_gap_eV": 3.3, "density_g_per_cm3": 2.0, "volume_Å3_per_atom": 8.56, "magnetic_order": "none", "dimensions_of_bonding": 0, "is_polar": false, "nearest_neighbours_Å": {"H–O": 1.01, "O–N": 1.29, "N–N": 1.3, "C–N": 1.34}, "neighbours": {"C": "2 N at 1.34 and 1.35 Å and 1 C at 1.42 Å", "H1": "1 O at 1.06 Å, facing 1 O at 1.43 Å (O–H···O 178°)", "H2 and H3": "1 O at 1.01 to 1.02 Å, facing 1 N at 1.60 to 1.68 Å (O–H···N 173 to 179°)", "O1": "1 N at 1.29 Å", "O2": "3 H (1 at 1.01, 1 at 1.02 and 1 at 1.06 Å)", "N1 and N3": "2 N at 1.30 to 1.33 Å (106 to 111° apart)", "N2": "1 O at 1.29 Å, 1 N at 1.33 Å and 1 C at 1.35 Å", "N4": "1 N at 1.33 Å and 1 C at 1.34 Å (N–N–C 106°)"}, "lowest_mixture_of_other_formulas": [{"formula": "NH4HCO3", "space_group": "Pccn", "share_of_atoms": 0.5, "formation_energy_eV_per_atom": -0.965, "structure_is_from": "the Materials Project"}, {"formula": "N2", "space_group": "P4_2/mnm", "share_of_atoms": 0.3, "formation_energy_eV_per_atom": -0.047, "structure_is_from": "the Materials Project"}, {"formula": "C3H3O3N3", "space_group": "C2/c", "share_of_atoms": 0.2, "formation_energy_eV_per_atom": -0.711, "structure_is_from": "the Materials Project"}], "energy_above_that_mixture_meV_per_atom": 440}, "measured": ["The calculation began from the structure of COD 7227950 (Yu et al., RSC Adv., 2017, doi:10.1039/C7RA00908A).", "Measured: volume 9.68 Å³/atom (296 K, diffraction).", "Measured: volume 9.45 Å³/atom (173 K, diffraction)."], "notes_on_the_results": {"notes": ["DFT reaches this structure both by itself and after a learned potential has taken the relaxation's first steps. No distortion of lower symmetry was looked for, except any that an order of spins or orbitals brings, so the crystal may be unstable against one.", "Its volume ends 12% smaller and its cell's b ends 7% shorter than in the measured structure from which it began. The calculation leaves out thermal and zero-point expansion.", "The strongest bonds, judged by their lengths, form separate C₂O₂N₈ and H₃O groups, and the shortest contact between those is H–O at 1.43 Å. Between atoms other than H it is O–O at 2.48 Å.", "Learned potentials relaxed some other structures of this formula and put them higher, and DFT didn't calculate them, so one may still be lower.", "No moments survive from a start with parallel spins.", "The band gap is direct, at the zone-boundary point k = (1, 0, −1). Here k is in the reciprocal axes of the conventional cell."]}, "run_times": {"relaxation_and_ground_state": ["r²SCAN+rVV10 single point, 2 runs (20 atoms, 50 k-points, spin-polarised): 7 to 13 s each on 16 vCPUs.", "r²SCAN+rVV10 relaxation, 4 runs (20 atoms): from 9 s (240 k-points, 2 steps) to 15 s (50 k-points, 17 steps) on 16 vCPUs (AMD EPYC), summing to 51 s.", "r²SCAN+rVV10 single point with band energies, 2 runs (20 atoms, 63 k-points): 5 s (bands at 20 k-points) and 7 s (bands at 106 k-points) on 16 vCPUs (AMD EPYC).", "Together these used 22 vCPU-minutes."]}}